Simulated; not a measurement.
{"step": "CHCHO* → C2H2* + O*", "face": "Rh(211)", "about": "Part of a network of reactions for the thermal atomic layer deposition of Rh on itself. The slab was cut from the crystal at rev-vdW-DF2's lattice (a = 3.811 Å), and is 8.4 Å thick, with its lowest 50% of atoms held. It has (111) terraces three atoms wide, between (100) steps. In rev-vdW-DF2's tests of this slab with Cl, CO and an adatom, a finer k-mesh than the energies' moved an energy of adsorption by up to 0.02 eV (1.3%), a wider cell (where the site was the same) by 0.006 eV (0.4%), and more held layers by 0.03 eV (1.7%), where the percentages are of those energies' mean size. The clean slab has no moment in rev-vdW-DF2, but r²SCAN+rVV10 has a magnetic state that is 2 meV an atom lower, which isn't used.", "method": "Plane-wave PAW DFT in our DFT code. rev-vdW-DF2 made the structures and vibrations, from starts that learned potentials proposed, and r²SCAN+rVV10, optB88-vdW and RPBE are single points on those structures. optB88-vdW is close kin to rev-vdW-DF2, so their agreement shows little, and RPBE has no dispersion, so it binds large fragments too weakly. A star marks what is adsorbed. Each fragment is alone in its cell on a clean face, where a film that grows is crowded and rough. Energies are electronic, with no zero-point energy unless they say so. The slab is Rh72, with its lowest 36 atoms held, in a cell of 1.07 nm² by 25 Å, with a dipole correction. Its k-mesh is 2×2 shifted for structures and 3×3 for energies, which are extrapolated from a Gaussian smearing of 0.2 eV. Each energy had a search for lower electronic states. rev-vdW-DF2's also tested for a magnet, and the other methods have spin only where it found one. Wavenumbers are with the slab held still, so by the reduced mass the stretch of a bond to one of its atoms is too low, by up to about half where that atom is much the lighter. Reactants and products are each at their lowest found, and apart, from runs that aren't among those timed here. Atoms count as bonded within 1.22 times the sum of their covalent radii plus 0.1 Å, and hollows of different stacking aren't told apart.", "search": "The learned potential PET-MAD began 18 scans and 40 guesses with the bonds half made, and refined the lowest, which it also tried at 24 other places. Another learned potential climbed from 32 copies of the lowest tops. DFT tried 1 of the lowest paths, and a lower one may exist. Moves between sites and conformers are taken to be faster than the step. One calculator jumped between all these structures, which is the likely cause of any warning on its trajectory's energy.", "known_errors": ["Against 15 barriers of small molecules on Ru, Rh, Ir and NiAl, derived from measurements (three are those of functionals that match molecular beams, one of them RPBE), the mean absolute error was 0.41 eV (46% of the mean size) in rev-vdW-DF2, 0.50 (55%) in r²SCAN+rVV10, 0.35 (39%) in optB88-vdW and 0.16 (18%) in RPBE. On average rev-vdW-DF2 put the 7 from the gas 0.56 eV (77%) too low, the 5 splittings on the surface 0.29 eV (31%) too low and the 3 recombinations 0.28 eV (22%) too high. In rev-vdW-DF2, 29 differences between them of over 0.2 eV (0.87 on average) were 58% off, and 86% had the right sign. So rev-vdW-DF2 missed our pass mark (0.2 eV and 25%, with differences under 50% off and 85% right in sign). RPBE met it. Trends between faces are barely tested. No measured case had a halogen, a precursor or a large ligand, or was on Mo or a silicide.", "A random 162 steps were searched again on PET-MAD alone, about three times as hard and from another seed. In rev-vdW-DF2 its top was over 0.1 eV lower (about 14% of a typical barrier) in 24, and that much higher in 11. Only 10 of the lower ones were converged saddles that lead to the products, and those were at most 0.5 eV lower.", "As a test of the program alone, VASP made r²SCAN+rVV10 single points on the same structures for 1099 steps of smaller fragments without spin. Its barriers differed from our DFT code's by a mean 0.004 eV (0.6% of their mean size), and by at most 0.03."], "outcome": "The top is a saddle that was converged on DFT's forces, with a negative curvature along its mode. DFT relaxations from its two sides gave the structures before and after it. Those could stop at 0.05 eV/Å, so either may be a shelf and no true minimum.", "top_above_the_reactants_eV": {"rev-vdW-DF2": 0.65, "r²SCAN+rVV10": 0.58, "optB88-vdW": 0.75, "RPBE": 1.05, "range": "0.47 eV, 62% of their mean size (0.17 eV without RPBE)"}, "reaction_energy_eV": {"rev-vdW-DF2": -0.53, "r²SCAN+rVV10": -0.64, "optB88-vdW": -0.42, "RPBE": -0.24, "range": "0.40 eV, 87% of their mean size (0.22 eV without RPBE)", "signs": "agree"}, "rates": {"about": "By transition-state theory, at kT/h over the highest in free energy of the top and the two sides, with no tunnelling, diffusion or count of equivalent paths. Where two fragments meet, a constant is per site, and is to be multiplied by both coverages. The adsorbate's atoms vibrate harmonically on a rigid slab, with imaginary modes and those under 50 cm⁻¹ raised to that, which understates the entropy of what is loosely bound.", "°C": [200, 300, 400], "forward": {"rev-vdW-DF2_zero_point_change_to_the_top_eV": -0.06, "rev-vdW-DF2_prefactor_over_the_top_at_300_°C_per_s": "2.0e+12", "log10_rate_constant_per_s": {"rev-vdW-DF2": [6.0, 7.2, 8.0], "r²SCAN+rVV10": [6.7, 7.7, 8.4], "optB88-vdW": [5.0, 6.3, 7.2], "RPBE": [1.7, 3.6, 4.9], "range": [5.0, 4.1, 3.5], "range_without_RPBE": [1.7, 1.4, 1.2]}}, "backward": {"rev-vdW-DF2_zero_point_change_to_the_top_eV": 0.0, "rev-vdW-DF2_prefactor_over_the_top_at_300_°C_per_s": "4.1e+12", "log10_rate_constant_per_s": {"rev-vdW-DF2": [0.1, 2.3, 3.8], "r²SCAN+rVV10": [-0.4, 1.9, 3.5], "optB88-vdW": [0.2, 2.3, 3.9], "RPBE": [-1.2, 1.2, 2.9], "range": [1.4, 1.1, 1.0], "range_without_RPBE": [0.6, 0.4, 0.4]}}}, "in_rev-vdW-DF2": {"apart": {"CHCHO*": "C to 2 Rh; O to 1 Rh", "C2H2*": "C to 2 Rh (×2)", "O*": "O to 2 Rh"}, "along_the_path": {"before": {"eV_against_the_top_on_the_structures_mesh": -0.51, "parting_C3–O5_Å": 1.39, "bonded": "C to 2 Rh; C to 1 Rh; O to 2 Rh"}, "top": {"eV_against_the_top_on_the_structures_mesh": 0.0, "parting_C3–O5_Å": 1.9, "bonded": "C to 2 Rh (×2); O to 2 Rh"}, "after": {"eV_against_the_top_on_the_structures_mesh": -0.66, "parting_C3–O5_Å": 3.04, "bonded": "C to 2 Rh (×2); O to 2 Rh"}}, "at_the_top": {"bonds_to_the_slab_Å": {"C1–Rh(s)": [2.04, 2.05], "C3–Rh(s)": [2.04, 2.48], "O5–Rh(s)": [1.93, 1.99]}, "own_bonds_Å": {"C1–H2": 1.1, "C1–C3": 1.42, "C3–H4": 1.09}, "bader_charge_e": -0.81, "bader_charges_e": {"C1": -0.22, "H2": 0.07, "C3": -0.02, "H4": 0.09, "O5": -0.73}, "work_function_eV": {"clean": 5.15, "with_it": 5.06}, "d_band_centre_of_the_bonded_atoms_when_clean_eV": -1.76, "largest_move_of_a_slab_atom_Å": 0.21, "wavenumbers_cm-1": "469i 186 291 355 409 487 511 565 748 910 982 1083 1153 2982 3034", "structure_Å": "C1 0.00 0.00 0.51; H2 -0.45 0.55 1.36; C3 0.67 -1.24 0.68; H4 1.28 -1.50 1.55; O5 -0.79 -2.33 1.21; Rh(s) -0.94 -0.20 -1.29; Rh(s) 1.54 0.67 -0.64; Rh(s) 1.16 -1.94 -1.17; Rh(s) -0.23 -3.79 0.07; Rh(s) -2.38 -1.94 0.09"}}, "run_times": ["a search for a fragment's poses with the learned potential PET-MAD (77 atoms): 158 s on 16 vCPUs (AMD EPYC).", "a search for a step's saddles with the learned potential PET-MAD (77 atoms): 817 s on 16 vCPUs (AMD EPYC).", "rev-vdW-DF2 search for a saddle and its ends in our DFT code, with the learned potential PET-MAD choosing the steps (77 atoms): 366 s on 16 vCPUs (AMD EPYC).", "rev-vdW-DF2 relaxation of a slab in our DFT code (72 atoms): 34 s on 16 vCPUs (AMD EPYC).", "rev-vdW-DF2 single point on a slab in our DFT code, with a search for lower electronic states, 3 runs (72 to 77 atoms): 25 to 879 s each on 16 vCPUs (AMD EPYC, Intel Xeon).", "r²SCAN+rVV10 single point on a slab in our DFT code, with a search for lower electronic states, 2 runs (72 to 77 atoms): 122 to 208 s each on 16 vCPUs (AMD EPYC).", "optB88-vdW single point on a slab in our DFT code, with a search for lower electronic states, 2 runs (72 to 77 atoms): 38 to 186 s each on 16 vCPUs (AMD EPYC, Intel Xeon).", "RPBE single point on a slab in our DFT code, with a search for lower electronic states, 2 runs (72 to 77 atoms): 29 to 155 s each on 16 vCPUs (AMD EPYC, Intel Xeon).", "searches for saddles and their ends with a learned potential, and not DFT (77 atoms): 17 s on one shared H100.", "rev-vdW-DF2 force constants of an adsorbate by finite differences in our DFT code (77 atoms): 458 s on 16 vCPUs (AMD EPYC)."]}